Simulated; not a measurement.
{"what": "The passage of one Pt atom through graphene with a divacancy.", "series": ["Metals through graphene with a divacancy (the metal changes)", "Pt through openings in graphene (the opening changes)", "Pt through sheets with a divacancy (the sheet changes)"], "method": "Plane-wave PAW DFT in our DFT code, with a smooth cutoff about 570 eV, Gaussian smearing of 0.05 eV, a dipole correction and a search for lower electronic states at each minimum and top. Structures, and every value that names no other method, are from r²SCAN+rVV10 on a shifted 2×2 k-mesh, at its own lattice constant. The values of HSE06+rVV10, rev-vdW-DF2, RPBE are single points at those structures, and not their own minima or saddles. HSE06's rVV10 has our DFT code's own fitted damping. RPBE has no dispersion. Each value under energies includes the change that r²SCAN+rVV10 gave on a shifted 4×4 k-mesh. The periodic cell is neutral, with one guest, and the sheet free-standing, with no substrate, metal film or field. Energies are static, with no zero-point or thermal terms, and with collinear spin and no spin–orbit coupling.", "search": "The learned potential PET-MAD-S 1.6 proposed the structures: it dropped the atom on up to ten spots of each face (or of one, where they're alike) and put it at 16 random places in the sheet, all within 2.5 Å of the defect's middle, and relaxed 1 way through, of which 1 had its minima relaxed in DFT. The minima and tops given here were then relaxed in r²SCAN+rVV10, with every atom free and the cell fixed, the tops by a climbing elastic band. The atom was also dropped into the widest channel in r²SCAN+rVV10 itself. The path is the lowest over all those hops, which may be joined through copies by symmetry. Hops that looked far lower than the highest weren't climbed. No path was tried on which the atom stays behind in place of one of the sheet's, so a lower route may exist.", "lab_check": "The barriers are unchecked, as we found no measured one for a metal's passage through a known opening. Against related measurements, mostly on supported sheets or bulk crystals, r²SCAN+rVV10 missed two of our marks. Taking a top under the free atom's energy plus 0.3 eV as passable, it gave 4 of 5 reported outcomes (3 of them inferred with DFT's help), but not the only one that was blocked, Au at bilayer silica. For K on graphene it gave a binding 46% (0.46 eV) stronger, and a height just over 7% lower, than those on graphite, against marks of 25% and 7%. It met our marks on 6 bond lengths in graphene's holes (1.2% off on average; 4 are EXAFS fits of N-doped carbon powders) and on adatoms' sites and magnetism (5 of 6 right, but not Co's site).", "known_errors": "The search can miss a lower path or minimum. A second one, with other random starts and twice the effort, moved 5 of 58 random cases' barriers by over 0.1 eV: one down by 0.4 eV (53%), and four up by 8 to 14%. Another learned potential led DFT to a barrier over 0.1 eV lower in 2 of 27 (by 4 to 5%), and to such a deeper minimum in 1 of 28 (by 7% of its binding). Cells about twice as large moved 10 barriers by 0.05 eV on average (1.5% of their mean, but 45% of the smallest), and their binding energies by up to 7%, though the cases that depend most on the k-mesh weren't among them. In 4 cases VASP, on the same structures, differed by up to 0.02 eV in the barrier (at most 8%) and up to 0.13 eV in the binding energy (29% of that one).", "definitions": "A minimum counts if the guest has pulled none of the sheet's atoms from its place and lies within 3.3 Å of the defect's axis, or else only where no other was found. A landing is the lowest such one that an atom dropped from that side relaxed into, which can lie within the sheet, or at which the proposed paths stopped at over 0.5 Å from the middle on that side, if the way from there has the same top. A barrier is the path's top over that landing, so it leaves out the energy to get away again afterwards. The binding energy is the free atom's and the empty sheet's, less that of the deepest minimum that counts, which needn't lie on the path. A height is over the sheet's middle plane, as that lies about the atom. The solid metal is fcc Pt.", "empty_sheet": {"cell": "C70", "unstrained_lattice_constant_A": 2.455, "faces_are_alike": true, "widest_straight_channel_radius_to_the_nuclei_A": 1.77, "buckling_A": 0.01, "cell_moment_muB": {"r²SCAN+rVV10": 0.0, "HSE06+rVV10": 0.0, "rev-vdW-DF2": 0.0, "RPBE": 0.0}, "work_function_of_the_upper_face_eV": 4.47, "about": "This is the lowest form that was found from starts near the plain cut. One whose atoms have hopped to other sites could be lower.", "largest_move_as_the_opening_relaxed_A": 0.34}, "free_atom_moment_muB": {"r²SCAN+rVV10": 2.0, "HSE06+rVV10": 2.0, "rev-vdW-DF2": 2.0, "RPBE": 2.0}, "outcome": "In r²SCAN+rVV10 the opening holds the atom 6.0 eV more tightly than the perfect sheet does, so getting away costs more than passing.", "energies": {"barrier_from_above_eV": {"r²SCAN+rVV10": 0.14, "HSE06+rVV10": 0.08, "rev-vdW-DF2": 0.18, "RPBE": 0.22}, "binding_energy_eV": {"r²SCAN+rVV10": 7.72, "HSE06+rVV10": 7.47, "rev-vdW-DF2": 7.09, "RPBE": 5.86}, "top_over_the_free_atom_eV": {"r²SCAN+rVV10": -7.58, "HSE06+rVV10": -7.39, "rev-vdW-DF2": -6.91, "RPBE": -5.63}, "deepest_minimum_over_the_solid_metal_eV": {"r²SCAN+rVV10": -1.61}, "top_over_the_solid_metal_eV": {"r²SCAN+rVV10": -1.47}, "deepest_minimum_over_an_adatom_on_the_perfect_sheet_eV": {"r²SCAN+rVV10": -5.97, "HSE06+rVV10": -5.87, "rev-vdW-DF2": -5.24, "RPBE": -4.77}, "top_over_an_adatom_on_the_perfect_sheet_eV": {"r²SCAN+rVV10": -5.83, "HSE06+rVV10": -5.79, "rev-vdW-DF2": -5.06, "RPBE": -4.54}}, "agreement": {"barrier_from_above": "The 4 functionals span 0.14 eV (100% of r²SCAN+rVV10's value), and agree on the sign.", "binding_energy": "The 4 functionals span 1.86 eV (24% of r²SCAN+rVV10's value), and agree on the sign.", "top_over_the_free_atom": "The 4 functionals span 1.95 eV (26% of r²SCAN+rVV10's value), and agree on the sign."}, "landing_from_above": {"height_A": 0.51, "nearest_neighbours_A": {"C": [1.97, 1.97, 1.97, 1.97]}, "guest_hirshfeld_moment_muB": 0.0, "guest_bader_charge_e": 0.59, "sheet_bonds_opened": ["C–C from 1.81 to 2.74 Å", "C–C from 1.81 to 2.74 Å"], "largest_move_of_a_sheet_atom_A": 0.72, "cell_moment_muB": {"r²SCAN+rVV10": 0.0, "HSE06+rVV10": 0.0, "rev-vdW-DF2": 0.0, "RPBE": 0.0}, "work_function_of_the_upper_face_eV": 4.71}, "top_of_the_path": {"height_A": -0.0, "nearest_neighbours_A": {"C": [1.95, 1.95, 1.95, 1.95]}, "guest_hirshfeld_moment_muB": 0.0, "guest_bader_charge_e": 0.58, "sheet_bonds_opened": ["C–C from 1.81 to 2.76 Å", "C–C from 1.81 to 2.76 Å"], "largest_move_of_a_sheet_atom_A": 0.66, "cell_moment_muB": {"r²SCAN+rVV10": 0.0, "HSE06+rVV10": 0.0, "rev-vdW-DF2": 0.0, "RPBE": 0.0}, "work_function_of_the_upper_face_eV": 4.68, "energy_of_bending_the_sheet_alone_eV": 3.52}, "path": {"about": "From above to below, in r²SCAN+rVV10, without the finer mesh. Energies count from the landing from above, and the images' include the smearing's entropy.", "steps": [{"minimum_eV": 0.0, "height_A": 0.51, "nearest_neighbours_A": {"C": [1.97, 1.97, 1.97, 1.97]}}, {"hop": "climbed", "top_eV": 0.13, "images_height_A": [0.51, 0.4, -0.0, -0.4, -0.51], "images_eV": [0.0, 0.05, 0.13, 0.05, 0.0], "images_cell_moment_muB": [0, 0, 0, 0, 0]}, {"minimum_eV": 0.0, "height_A": -0.51, "nearest_neighbours_A": {"C": [1.97, 1.97, 1.97, 1.97]}}], "crosses_this_far_from_the_axis_A": 0.0}, "structures": {"about": "Cartesian positions in Å, from r²SCAN+rVV10, of the guest and of 24 of the sheet's atoms about its way.", "cell": [[14.728, 0.0, 0.0], [-7.364, 12.755, 0.0], [0.0, 0.0, 14.0]], "empty": ["C -1.94 2.46 0.00", "C -0.87 1.54 0.00", "C -1.89 3.87 0.00", "C 1.89 -3.87 0.01", "C 0.87 -1.54 0.00", "C 1.94 -2.46 0.00", "C 1.77 0.02 0.00", "C 3.10 -0.45 0.00", "C 0.43 2.20 0.00", "C 1.69 1.48 0.00", "C -0.64 4.52 0.00", "C 0.53 3.72 0.00", "C 3.20 -1.84 0.01", "C 4.29 0.30 0.00", "C 2.95 2.32 0.00", "C 4.23 1.71 0.00", "C -4.29 -0.30 0.00", "C -2.95 -2.32 0.00", "C -3.10 0.45 0.00", "C -1.77 -0.02 0.00", "C -3.20 1.84 0.00", "C -0.53 -3.72 0.00", "C -1.69 -1.48 0.00", "C -0.43 -2.20 0.00"], "landing_from_above": ["Pt 0.00 -0.01 0.81", "C -1.77 2.49 0.30", "C -0.51 1.88 0.52", "C -1.81 3.90 0.12", "C 1.81 -3.90 0.06", "C 0.51 -1.88 0.45", "C 1.77 -2.49 0.26", "C 1.88 0.50 0.52", "C 3.04 -0.29 0.30", "C 0.68 2.61 0.29", "C 1.92 1.89 0.29", "C -0.61 4.64 0.01", "C 0.64 3.97 0.03", "C 3.01 -1.74 0.26", "C 4.29 0.38 0.12", "C 3.12 2.54 0.03", "C 4.32 1.80 0.01", "C -4.29 -0.38 0.06", "C -3.12 -2.54 -0.07", "C -3.04 0.29 0.26", "C -1.88 -0.50 0.45", "C -3.01 1.74 0.26", "C -0.64 -3.97 -0.07", "C -1.92 -1.89 0.18", "C -0.68 -2.60 0.18"], "top_of_the_path": ["Pt 0.00 0.00 0.00", "C -1.78 2.48 0.20", "C -0.53 1.85 0.35", "C -1.82 3.91 0.21", "C 1.82 -3.91 -0.21", "C 0.53 -1.85 -0.36", "C 1.78 -2.48 -0.20", "C 1.86 0.46 0.35", "C 3.04 -0.30 0.20", "C 0.67 2.59 0.47", "C 1.91 1.87 0.47", "C -0.61 4.65 0.27", "C 0.64 3.98 0.37", "C 3.01 -1.74 0.00", "C 4.30 0.38 0.21", "C 3.13 2.54 0.37", "C 4.33 1.79 0.27", "C -4.29 -0.38 -0.21", "C -3.13 -2.54 -0.37", "C -3.04 0.30 -0.20", "C -1.86 -0.46 -0.36", "C -3.01 1.74 0.00", "C -0.64 -3.98 -0.37", "C -1.91 -1.87 -0.47", "C -0.67 -2.59 -0.47"]}, "run_times": ["relaxation with r²SCAN+rVV10 in our DFT code (2 atoms): 4 s on 8 vCPUs (AMD EPYC).", "starting structures, relaxed by the learned potential PET-MAD-S 1.6 (70 atoms): 71 s on 4 vCPUs (AMD EPYC).", "r²SCAN+rVV10 relaxations in our DFT code, with searches for lower electronic states, 21 runs (70 to 71 atoms): 85 to 233 s each on 16 vCPUs (AMD EPYC).", "a search for resting places and paths, by the learned potential PET-MAD-S 1.6 (71 atoms): 213 s on 8 vCPUs (AMD EPYC).", "r²SCAN+rVV10 climbing elastic band in our DFT code, with a search for lower electronic states at its top (71 atoms): 329 s on 16 vCPUs (AMD EPYC).", "single points in our DFT code, with searches for lower electronic states, by r²SCAN+rVV10, rev-vdW-DF2, RPBE, 4 runs (1 to 71 atoms): 229 to 527 s each on 16 vCPUs (AMD EPYC).", "HSE06+rVV10 single point in our DFT code, started from r²SCAN+rVV10's, with searches for lower electronic states, 4 runs (1 to 71 atoms): 30 to 45 s each on one H200.", "single points in our DFT code, with searches for lower electronic states, by r²SCAN+rVV10 (70 atoms): 199 s on 16 vCPUs (AMD EPYC).", "r²SCAN+rVV10 relaxation of the solid metal in our DFT code (1 atoms): 10 s on 8 vCPUs (AMD EPYC)."]}